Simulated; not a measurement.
{"formula": "Ga2Te3", "space_group": "Cm", "property": "relaxed structure and formation energy", "method": {"name": "r²SCAN+rVV10", "program": "dft", "known_error": "On compounds with a large volume per atom in our tests, it missed measured formation enthalpies by 0.06 eV per atom and volumes by 1.7% on average. Its competing phases and elements may have used any of our builds. Put on one zero, their energies agreed within 0.13 meV per atom in nine of ten, but about one magnetic run in fifty ended in another state."}, "notes": ["A learned potential took the relaxation's first steps, and DFT finished it. No distortion of lower symmetry was looked for, except any that an order of spins or orbitals brings, so the crystal may be unstable against one.", "The values with spin–orbit coupling rest on a further run, with no atom moved. All the others leave it out.", "The hull is built from a list of measured and predicted phases of these elements, in the same method. Most of those were relaxed by a learned potential and then loosely by DFT, which in a few left the potential's cell as it was.", "The states at the Fermi level are averaged over about 0.1 eV.", "A label such as Ga1 counts that element's sites, in the structure's order.", "The formation energy is relative to α-Ga and trigonal Te."], "structure": {"cell": {"a": 13.858, "b": 3.944, "c": 11.491, "beta": 95.86}, "sites": [["Ga", "2a", 0, 0, 0], ["Ga", "2a", 0.0149, 0, 0.3374], ["Ga", "2a", 0.2443, 0, 0.8365], ["Ga", "2a", 0.7577, 0, 0.512], ["Te", "2a", 0.0582, 0, 0.7927], ["Te", "2a", 0.333, 0, 0.6437], ["Te", "2a", 0.558, 0, 0.1444], ["Te", "2a", 0.5676, 0, 0.4931], ["Te", "2a", 0.8048, 0, 0.9754], ["Te", "2a", 0.8229, 0, 0.31]], "relaxed_in": "r²SCAN+rVV10", "before_relaxation": {"source": "a calculated one from the Alexandria database", "space_group": "Cm", "cell": {"a": 14.14, "b": 4.003, "c": 11.739, "beta": 96.07}, "sites": [["Ga", "2a", 0, 0, 0], ["Ga", "2a", 0.0093, 0, 0.3368], ["Ga", "2a", 0.2443, 0, 0.8343], ["Ga", "2a", 0.7553, 0, 0.5093], ["Te", "2a", 0.0586, 0, 0.7944], ["Te", "2a", 0.3304, 0, 0.6411], ["Te", "2a", 0.5561, 0, 0.1436], ["Te", "2a", 0.5656, 0, 0.4895], ["Te", "2a", 0.8056, 0, 0.9718], ["Te", "2a", 0.8193, 0, 0.309]]}}, "values": {"formation_energy_eV_per_atom": -0.287, "energy_above_hull_meV_per_atom": 95, "cohesive_energy_eV_per_atom": 3.0, "band_gap_eV": 0.0, "states_at_fermi_level_per_eV_per_atom": 0.24, "unenhanced_sommerfeld_coefficient_mJ_per_K2_per_mol_of_atoms": 0.56, "density_g_per_cm3": 5.55, "volume_Å3_per_atom": 31.24, "magnetic_order": "none", "formation_energy_with_spin_orbit_eV_per_atom": -0.283, "band_gap_with_spin_orbit_eV": 0.0, "states_at_fermi_level_with_spin_orbit_per_eV_per_atom": 0.25, "dimensions_of_bonding": 3, "is_polar": true, "nearest_neighbours_Å": {"Ga–Te": 2.58}, "neighbours": {"Ga1": "4 Te (1 at 2.59, 2 at 2.65 and 1 at 2.69 Å) [GaTe₄ tetrahedron, angles 96 to 118°]", "Ga2": "5 Te (1 at 2.65, 2 at 2.71 and 2 at 3.07 Å)", "Ga3 and Ga4": "4 Te at 2.58 to 2.64 Å [GaTe₄ tetrahedron, angles 97 to 113°]", "Te1 and Te6": "2 Ga at 2.58 to 2.65 Å (103 to 109° apart)", "Te2 and Te5": "3 Ga at 2.62 to 2.69 Å", "Te3": "4 Ga (2 at 2.65 and 2 at 3.07 Å, the nearest two 96° apart)", "Te4": "3 Ga (1 at 2.62 and 2 at 2.71 Å)"}, "shortest_distances_of_other_pairs_Å": {"Ga–Ga": 3.86}, "lowest_mixture_of_other_formulas": [{"formula": "Ga7Te10", "space_group": "R32", "share_of_atoms": 0.907, "formation_energy_eV_per_atom": -0.388, "structure_is_from": "the Materials Project"}, {"formula": "Ga2Te5", "space_group": "I4/m", "share_of_atoms": 0.093, "formation_energy_eV_per_atom": -0.288, "structure_is_from": "the Materials Project"}], "energy_above_that_mixture_meV_per_atom": 92}, "measured": ["Measured on Ga2Te3 (F-43m): band gap 1.3 eV.", "Measured on Ga2Te3 (F-43m): band gap 1.1 eV (298 K).", "Measured on Ga2Te3 (sphalerite type, F-43m): band gap 1.1 eV.", "Measured on Ga2Te3 (F-43m): cohesive energy 3.04 eV per atom (heats of formation).", "Measured on Ga2Te3 (sphalerite, F-43m): density 5.75 g/cm³.", "Measured on Ga2Te3 (zinc blende, F-43m): density 5.57 g/cm³.", "Measured on Ga2Te3 (α, F-43m): density 5.57 g/cm³ (300 K).", "Measured on Ga2Te3 (α, F-43m): formation enthalpy -239 kJ/mol.", "Measured on Ga2Te3 (α, F-43m): formation enthalpy -239 kJ/mol, or -0.495 eV/atom."], "notes_on_the_results": {"notes": ["Through its 4 Te, Ga1 shares an edge with 1 Ga, and corners with 7 Ga (Ga–Te–Ga 96 to 149°). Through its 5 Te, Ga2 shares edges with 3 Ga, and corners with 5 Ga (Ga–Te–Ga 105 to 149°). Through their 4 Te, Ga3 and Ga4 each share corners with 7 Ga (Ga–Te–Ga 97 to 109°).", "The strongest bonds, judged by their lengths, form a three-dimensional network, which would be layers without the Ga–Te bonds of 3.07 Å or more.", "The crystal lies 95 meV per atom above another structure of this formula, one from the Materials Project in space group Cc. That structure has a formation energy of −0.382 eV per atom and 31.3 Å³ per atom, and is listed with 10 atoms in its primitive cell. On its own mesh of k-points, that structure's gap is 1.0 eV in r²SCAN+rVV10 (a full calculation, which looks between those k-points, may find it up to 1 eV narrower, or closed).", "No moments survive from a start with parallel spins.", "Its electrons could fill whole bands, but these overlap the next by at least 1.17 eV."]}, "run_times": {"relaxation_and_ground_state": ["The learned potential PET-MAD, first guess at the structure, which DFT may not use (10 atoms): 17 s on 4 vCPUs (AMD EPYC).", "r²SCAN+rVV10 single point, 2 runs (10 atoms): 19 s (108 k-points, light settings) and 41 s (36 k-points, spin-polarised) on 4 vCPUs (AMD EPYC).", "r²SCAN+rVV10 single point (10 atoms, 108 k-points, spin-polarised, light settings): 11 s on 16 vCPUs (AMD EPYC).", "r²SCAN+rVV10 relaxation, 2 runs (10 atoms): 36 s (324 k-points, 5 steps) and 41 s (144 k-points, 8 steps) on 16 vCPUs (AMD EPYC).", "r²SCAN+rVV10 single point with band energies (10 atoms, 160 k-points, bands at 236 k-points): 37 s on 16 vCPUs (AMD EPYC).", "r²SCAN+rVV10 single point with density of states (10 atoms, 96 k-points, 768-point k-mesh for the density of states): 24 s on 16 vCPUs (AMD EPYC).", "r²SCAN+rVV10+SOC single point with density of states (10 atoms, 96 k-points, 768-point k-mesh for the density of states): 1.9 min on 16 vCPUs (AMD EPYC).", "Together these used 74 vCPU-minutes."]}}